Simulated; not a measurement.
{"formula": "Nb5Ge3", "space_group": "I4/mcm", "property": "a calculation that gave no result", "of": {"calculation": "a search for hops in a learned potential", "settings": {"ion": "Nb", "by": "interstitial"}}, "method": {"name": "a search for hops in a learned potential, for the crystal as relaxed in r²SCAN", "program": "UPET 0.3.1, and the DFT code"}, "structure": {"cell": {"a": 6.685, "c": 12.029}, "sites": [["Nb", "4c", 0, 0, 0], ["Nb", "16l", 0.1633, 0.6633, 0.1521], ["Ge", "4a", 0, 0, 0.25], ["Ge", "8h", 0.3656, 0.8656, 0]], "relaxed_in": "r²SCAN", "starting_structure": "a calculated one from the Materials Project"}, "ground_state": {"method": "r²SCAN", "program": "dft", "energy_above_hull_meV_per_atom": 0, "magnetic_order": "none"}, "notes_on_the_results": {"notes": ["No barrier is given for interstitial Nb, since the search in the learned potential failed to reach the saddle of a hop that may decide the barrier, and a second search, in PET-OMat, gave no sound path either. So DFT had no sound path to calculate. The search ran in the learned potential PET-MAD, in a supercell of 64 atoms that repeats every 9.5 Å, with the crystal's lattice held. The interstitial and its saddles were then relaxed again in a cell of 256 atoms (18.0 Å), whose energies are given. The interstitial can rest in several forms. Form A is at (0.00, 0.30, 0.25), with 2 Nb at 2.31 Å and 1 Ge at 2.45 Å. Form B, which is 0.03 eV lower, is at (0.15, 0.35, 0.08), with 2 Ge at 2.49 to 2.67 Å and 5 Nb at 2.52 to 2.71 Å (1 atom of Ge has moved 1.5 Å). Form C, which is 0.41 eV higher, is at (0.10, 0.40, 0.22), with 4 Nb at 2.27 to 2.64 Å and 3 Ge at 2.60 to 2.79 Å. Form D, which is 0.63 eV higher, is a pair of Nb atoms 2.24 Å apart that share one Nb2 site. Energies are counted from the interstitial's lowest form. The interstitial's lowest hops are one from form C to form C, of 1.93 Å along ⟨110⟩, with its saddle at 0.47 eV; one from form B to form C, of 1.67 Å, at 0.59 eV; one from form A to form D, in which 2 atoms move together, by 2.83 and 0.92 Å, at 0.66 eV; one from form C to form D, in which 3 atoms move, but not in step, by 2.45, 1.69 and 0.92 Å, at 0.66 eV; one from form A to form A, of 2.83 Å along ⟨110⟩, at 0.67 eV. Of 40 candidate hops, 19 were followed to a saddle. As the potential relaxes them, without DFT, the hops that it followed to a saddle cross the crystal in the ab plane at 0.66 eV, which is at best an upper limit. That figure doesn't count as a value. Halfway along, and roughly relaxed by the potential in the smaller cell, one hop whose saddle wasn't reached lies at 0.03 eV (though its saddle is probably over 0.11). The search broke down there, so that is no result. Its band had its highest image at 10.85 eV when given up, which is no result either. The search was then repeated with PET-OMat as the potential. As the potential relaxes them, without DFT, the hops that it followed to a saddle cross the crystal in the ab plane at 0.93 eV, which is at best an upper limit. That figure doesn't count as a value. Halfway along, and roughly relaxed by the potential in the smaller cell, one hop whose saddle wasn't reached lies at 0.86 eV. The search broke down there, so that is no result. Its band had its highest image at 39.69 eV when given up, which is no result either. Every barrier, place, length and energy here, but the perfect crystal's, comes from structures that the learned potential relaxed and DFT didn't. Fixed settings of the search for hops, unless a run says otherwise: BFGS relaxes the defect's forms to 0.015 eV/Å or for 150 steps, whichever comes first. Each hop is first relaxed halfway along, in up to 5 of the roomiest ways past the atoms in between. Only hops that may bear on a barrier, and a few more, get a band, by one of those ways. Another way gets one only if its middle lies below that band's top, so a lower way can be missed. A band starts with 5 to 9 images between its ends, and has springs of 1 eV/Å² and the improved tangent. FIRE moves it to 0.3 eV/Å or for 25 steps, and then, with its top image climbing and looser limits for the others, to 0.04 eV/Å or for 80 steps. A band that passes a resting place is split there. A top image that hasn't settled is then moved on its own, by BFGS. A hop is given up if its ends relax to other places, if over 0.12 eV/Å is left on its top image, or if an atom jumps over 2.2 Å between images. In a larger cell BFGS relaxes each form and saddle to 0.01 eV/Å or for 110 steps, with a saddle kept from moving along its band. Any band still running 120 minutes into the search is stopped, and so is any relaxation at 180 minutes. Within one search, any second potential only recalculates the energies, with no atom moved, and its figures aren't given here."]}, "run_times": {"this_calculation": ["The learned potential PET-MAD, relaxations and nudged elastic bands for an interstitial's hops, then single points of the smaller cell in PET-OMat (65 atoms, at least 19 paths, minima and saddles relaxed again with 257 atoms): 94 min on 16 vCPUs (AMD EPYC).", "The learned potential PET-OMat, relaxations and nudged elastic bands for an interstitial's hops, then single points of the smaller cell in PET-MAD (65 atoms, at least 14 paths, minima and saddles relaxed again with 257 atoms): 54 min on 16 vCPUs (Intel Xeon).", "Together these used 40 vCPU-hours."]}}